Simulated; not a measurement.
{"formula": "CsKSiTe2S", "space_group": "P-1", "property": "relaxed structure and formation energy", "method": {"name": "r²SCAN+rVV10", "program": "dft"}, "notes": ["DFT took every step of the relaxation. No distortion of lower symmetry was looked for, except any that an order of spins or orbitals brings, so the crystal may be unstable against one.", "The values with spin–orbit coupling rest on a further run, with no atom moved. All the others leave it out.", "The hull is built from a list of measured and predicted phases of these elements, in the same method. Most of those were relaxed by a learned potential and then loosely by DFT, which in a few left the potential's cell as it was.", "A label such as Te1 counts that element's sites, in the structure's order.", "The formation energy is relative to bcc Cs, bcc K, diamond Si, trigonal Te and orthorhombic S₈.", "Our list of phases has no other structure of this formula, so none was compared.", "The gap in r²SCAN+rVV10 is typically 20 to 30% too narrow, by our tests.", "With spin–orbit coupling a gap in r²SCAN+rVV10 is usually too narrow, so it needn't be nearer the real one than the gap without."], "caution": "Some of these results are doubtful; see the notes after them.", "values": {"formation_energy_eV_per_atom": -0.978, "energy_above_hull_meV_per_atom": 18, "cohesive_energy_eV_per_atom": 3.41, "band_gap_eV": 2.39, "gap_is_direct": false, "least_direct_gap_eV": 2.45, "density_g_per_cm3": 3.55, "volume_Å3_per_atom": 37.99, "magnetic_order": "none", "formation_energy_with_spin_orbit_eV_per_atom": -0.974, "band_gap_with_spin_orbit_eV": 2.28, "least_direct_gap_with_spin_orbit_eV": 2.37, "dimensions_of_bonding": 3, "is_polar": false, "nearest_neighbours_Å": {"Si–S": 2.2, "Si–Te": 2.46, "K–S": 3.28, "Cs–S": 3.67}, "neighbours": {"Cs": "2 S at 3.67 and 3.80 Å, 5 Te at 3.74 to 4.18 Å and 1 Si at 4.14 Å", "K": "1 S at 3.28 Å and 5 Te at 3.43 to 3.71 Å", "Si": "2 S at 2.20 Å (94° apart) and 2 Te at 2.46 Å [SiS₂Te₂ tetrahedron, angles 94 to 116°]", "Te1": "1 Si at 2.46 Å, 3 K (1 at 3.54, 1 at 3.70 and 1 at 3.71 Å) and 2 Cs at 3.90 and 4.18 Å", "Te2": "1 Si at 2.46 Å, 2 K at 3.43 and 3.49 Å and 3 Cs (1 at 3.74, 1 at 3.78 and 1 at 3.87 Å)", "S": "2 Si at 2.20 Å (86° apart), 1 K at 3.28 Å and 2 Cs at 3.67 and 3.80 Å"}, "shortest_distances_of_other_pairs_Å": {"Si–Si": 2.99, "K–Si": 3.95}, "lowest_mixture_of_other_formulas": [{"formula": "K3SiTe3", "space_group": "C2/m", "share_of_atoms": 0.389, "formation_energy_eV_per_atom": -0.974, "structure_is_from": "the Materials Project"}, {"formula": "Cs2Si2S5", "space_group": "C2/c", "share_of_atoms": 0.3, "formation_energy_eV_per_atom": -1.208, "structure_is_by_analogy": true}, {"formula": "Cs4Si2Te7", "space_group": "C2/c", "share_of_atoms": 0.217, "formation_energy_eV_per_atom": -0.796, "structure_is_by_analogy": true}, {"formula": "Cs4SiTe6", "space_group": "P2_1/c", "share_of_atoms": 0.061, "formation_energy_eV_per_atom": -0.896, "structure_is_by_analogy": true}, {"formula": "Cs2SiTe3", "space_group": "C2/m", "share_of_atoms": 0.033, "formation_energy_eV_per_atom": -0.845, "structure_is_by_analogy": true}], "energy_above_that_mixture_meV_per_atom": 18, "lower_form_from_a_second_start": {"space_group": "P-1", "cell": {"a": 7.127, "b": 8.207, "c": 8.934, "alpha": 92.76, "beta": 85.45, "gamma": 63.65}, "sites": [["Cs", "2i", 0.2667, 0.3644, 0.1008], ["K", "2i", 0.3327, 0.8094, 0.4035], ["Si", "2i", 0.1196, 0.9418, 0.8467], ["Te", "2i", 0.1733, 0.1626, 0.6952], ["Te", "2i", 0.2527, 0.626, 0.7341], ["S", "2i", 0.2173, 0.9504, 0.0734]]}}, "structure": {"cell": {"a": 7.402, "b": 8.108, "c": 8.88, "alpha": 80.76, "beta": 75.54, "gamma": 62.22}, "sites": [["Cs", "2i", 0.2521, 0.3603, 0.1642], ["K", "2i", 0.3485, 0.8048, 0.3868], ["Si", "2i", 0.1175, 0.9488, 0.8377], ["Te", "2i", 0.1535, 0.1797, 0.6322], ["Te", "2i", 0.2753, 0.6243, 0.761], ["S", "2i", 0.2113, 0.9666, 0.0488]], "relaxed_in": "r²SCAN+rVV10", "before_relaxation": {"source": "a calculated one from the Open Quantum Materials Database", "space_group": "P-1", "cell": {"a": 7.462, "b": 8.409, "c": 9.194, "alpha": 78.76, "beta": 70.21, "gamma": 63.88}, "sites": [["Cs", "2i", 0.2213, 0.3897, 0.1707], ["K", "2i", 0.3894, 0.8071, 0.3771], ["Si", "2i", 0.1102, 0.952, 0.8354], ["Te", "2i", 0.1208, 0.1758, 0.6156], ["Te", "2i", 0.2939, 0.6381, 0.7598], ["S", "2i", 0.2127, 0.9937, 0.019]]}}, "notes_on_the_results": {"notes": ["Through its 2 Te and 2 S, Si shares an edge with 1 Si. That count leaves out Cs and K.", "Started from a learned potential's guess instead, DFT relaxes the crystal into another form, with space group P-1 and 38.72 Å³ per atom, which is 4 meV per atom lower.", "Neighbours in that form: Cs has 2 S at 3.57 and 3.59 Å, 5 Te at 3.84 to 4.14 Å, 1 Si at 4.04 Å and 1 Cs at 4.08 Å [1 more Te at 4.95 Å]. K has 1 S at 3.25 Å and 5 Te at 3.50 to 3.69 Å. Si has 2 S at 2.20 Å (95° apart) and 2 Te at 2.46 Å [SiS₂Te₂ tetrahedron, angles 95 to 118°]. Te1 has 1 Si at 2.46 Å, 3 K (1 at 3.52, 1 at 3.67 and 1 at 3.69 Å) and 2 Cs at 3.98 and 4.14 Å. Te2 has 1 Si at 2.46 Å, 2 K at 3.50 and 3.55 Å and 3 Cs (1 at 3.84, 1 at 3.87 and 1 at 3.99 Å). S has 2 Si at 2.20 Å (85° apart), 1 K at 3.25 Å and 2 Cs at 3.57 and 3.59 Å. The shortest Si–Si distance is 2.98 Å and K–Si 3.91 Å.", "The other values and the later notes are of the crystal, and not of that form.", "No moments survive from a start with parallel spins.", "The band gap is indirect, from the zone-boundary point k = (0, 0, 0.5) to a point near k = (−0.17, 0.22, 0.37). The least direct gap lies at the zone-boundary point k = (0, 0.5, 0). Here k is in the reciprocal axes of the conventional cell."], "on_the_method": {"known_error": "On compounds with a large volume per atom in our tests, it missed measured formation enthalpies by 0.06 eV per atom and volumes by 1.7% on average. Its competing phases and elements may have used any of our builds. Put on one zero, their energies agreed within 0.13 meV per atom in nine of ten, but about one magnetic run in fifty ended in another state."}}, "run_times": {"relaxation_and_ground_state": ["The learned potential PET-MAD, first guess at the structure, which DFT may not use (12 atoms): 13 s on 4 vCPUs (AMD EPYC).", "r²SCAN+rVV10 single point, 2 runs (12 atoms, spin-polarised): 6 s (24 k-points) and 18 s (3×3×3 k-mesh) on 16 vCPUs.", "r²SCAN+rVV10 single point (12 atoms, 18 k-points): 18 s on 4 vCPUs (Intel Xeon).", "r²SCAN+rVV10 relaxation, 5 runs (12 atoms): from 9 s (90 k-points, 2 steps) to 26 s (3×3×3 k-mesh, 7 steps) on 16 vCPUs, summing to 84 s.", "r²SCAN+rVV10 single point with band energies, 3 runs (12 atoms, 3×3×3 k-mesh): from 8 s (bands at 15 k-points) to 53 s (bands at 94 k-points) on 16 vCPUs (Intel Xeon), summing to 76 s.", "r²SCAN+rVV10+SOC single point with band energies, 2 runs (12 atoms, 18 k-points): 17 s (bands at 13 k-points) and 21 s (with a search for the band edges over many further k-points) on 16 vCPUs (Intel Xeon).", "Together these used 61 vCPU-minutes."]}}